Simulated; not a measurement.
{"formula": "MgTiCoNi", "space_group": "F-43m", "property": "altermagnetism and spin splitting", "method": {"name": "r²SCAN", "program": "dft", "known_error": "Its classing of a given order agreed with a second analysis for all 137 antiferromagnets in our tests, so it is as sure as the calculated order and structure."}, "notes": ["The remaining notes are on the crystal's structure and ground state.", "r²SCAN puts the magnetic metals Cr, Fe and Co too low in energy beside many of their compounds, so one that has been made can seem unstable, most of all where that element is among its competing phases.", "r²SCAN can give a metal moments that are too large, or that the real one lacks, and can choose the wrong order."], "structure": {"cell": {"a": 5.979}, "sites": [["Mg", "4a", 0, 0, 0], ["Ti", "4b", 0.5, 0.5, 0.5], ["Co", "4c", 0.25, 0.25, 0.25], ["Ni", "4d", 0.75, 0.75, 0.75]], "relaxed_in": "r²SCAN", "starting_structure": "a calculated one from the Alexandria database"}, "values": {"is_altermagnet": false, "largest_spin_moment_within_a_sphere_μB": 1.38}, "ground_state": {"method": "r²SCAN", "program": "dft", "energy_above_hull_meV_per_atom": 78, "magnetic_order": "antiferromagnetic"}, "notes_on_the_results": {"notes": ["In the calculated order, spins are opposed in 2/3 of the Co–Co pairs at 4.23 Å and in none at 5.98 Å. The real crystal's pattern can be another.", "It isn't an altermagnet, since a translation takes one spin's atoms to the other's, which makes the two spins' bands the same at every k-point. None of the orders that were searched is one."]}}